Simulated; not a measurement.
{"formula": "Mn3CoAs2", "space_group": "P-4m2", "property": "orbital make-up of the electronic states", "method": {"name": "r²SCAN, with Löwdin's projections of the states", "program": "our DFT code", "known_error": "In our tests on 61 crystals, our DFT code and VASP agreed within 0.05 eV on a centre and 1 point on a share nine times in ten, but another choice of orbitals often changes a share by 10 to 60% of itself, and typically moves a centre by 0.1 eV, or by 0.3 for an early metal's d and 0.7 for a metal's p."}, "notes": ["Our DFT code projects the states on free atoms' orbitals, made orthogonal by Löwdin's method, and our own script averages over energy, so counts and shares are approximate.", "A shell's centre is the mean energy of the middle 80% of its filled states, over all its element's atoms, and its marks are the means around their 10% and 90% points. Its count includes its share of the bonds, so a formally empty shell has one too.", "Energies are from the Fermi level, and states are counted down to −12 eV, or −17 for As 4s and As 4p. A shell may have gaps between its marks, so its centre is a mean and needn't be a level. Weight in a distant band can pull a mark far out, and the centre too.", "Densities of states are of both spins, and are converged to about 5%, except beside narrow peaks and in dips. Those at the Fermi level are averaged over about 0.1 eV, so beside a steep edge they take in its tail.", "The rest of the states lies in shells that aren't named, such as most elements' outer s, or in no orbital, as between the atoms. Most metals' empty p shells aren't projected on, so their neighbours' counts and shares take in part of that weight.", "The remaining notes are on the crystal's structure and ground state.", "r²SCAN puts the magnetic metals Cr, Fe and Co too low in energy beside many of their compounds, so one that has been made can seem unstable, most of all where that element is among its competing phases.", "r²SCAN can give a metal moments that are too large, or that the real one lacks, and can choose the wrong order.", "r²SCAN's large moments on Mn made several metals' volumes over 5% too large in our tests."], "structure": {"cell": {"a": 3.781, "c": 6.252}, "sites": [["Mn", "1a", 0, 0, 0], ["Mn", "2g", 0, 0.5, 0.3294], ["Co", "1b", 0.5, 0.5, 0], ["As", "2g", 0, 0.5, 0.736]], "relaxed_in": "r²SCAN", "starting_structure": "a calculated one from the Alexandria database"}, "values": {"filled_shells": {"Mn 3d": {"electrons_per_atom": 5.6, "centre_eV": -3.59, "lower_mark_eV": -5.3, "upper_mark_eV": -1.5}, "Co 3d": {"electrons_per_atom": 7.9, "centre_eV": -2.48, "lower_mark_eV": -4.5, "upper_mark_eV": -0.9}, "As 4s": {"electrons_per_atom": 1.7, "centre_eV": -12.55, "lower_mark_eV": -13.4, "upper_mark_eV": -8.2}, "As 4p": {"electrons_per_atom": 4.2, "centre_eV": -4.7, "lower_mark_eV": -6.9, "upper_mark_eV": -1.6}}, "states_at_the_fermi_level_per_eV_per_atom": 0.29, "mean_states_per_eV_per_atom_in_ranges_from_the_fermi_level": {"−1.5 to 0 eV": 0.48, "−0.3 to 0 eV": 0.28, "0 to 0.3 eV": 0.31, "0 to 1.5 eV": 0.89}, "shares_at_the_fermi_level_percent": {"Co 3d": 43, "Mn 3d": 38, "As 4p": 9, "As 4s": 1, "the rest": 9}, "states_at_the_fermi_level_per_eV_per_atom_of_its_element": {"Mn 3d": 0.22, "Co 3d": 0.75, "As 4s": 0.008, "As 4p": 0.079}}, "ground_state": {"method": "r²SCAN", "program": "our DFT code", "energy_above_hull_meV_per_atom": 16, "magnetic_order": "antiferromagnetic"}, "notes_on_the_results": {"notes": ["Within 1.5 eV of the Fermi level the density of states, per eV and atom and averaged over about 0.1 eV, is highest (1.24) at the upper end of that range. Within 1.5 eV of the Fermi level it is lowest (0.18) at −0.40 eV."]}, "run_times": {"this_property": ["Our DFT code, r²SCAN single point with density of states (12 atoms, 243 k-points, 1,734-point k-mesh for the density of states, spin-polarised): 58 s on 16 vCPUs (Intel Xeon)."]}}